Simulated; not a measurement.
{"material": "R32 Ni₃Se₂(10-11) on P2₁3 CoSi(110)", "family": "joints between two conductors", "design": {"substrate": "CoSi", "film": "Ni3Se2", "fit": 1}, "method": "One abrupt interface between two stoichiometric slabs in vacuum, at 0 K, with the film strained to the substrate. Indices are on the axes of each space group's standard setting. Each crystal was relaxed beforehand in r²SCAN+rVV10 in VASP. The learned potential PET-MAD ranked its faces and endings, and with D3 chose the arrangement, and but for magnetic metals and some other magnets set the film's thinning and inner displacements and each slab's far face, which DFT holds as they are. r²SCAN+rVV10 in our DFT code (PAW, 480 eV, dipole correction) relaxed up to 6 Å on each side of the interface, and the same atoms of each slab alone, for up to three pairs of endings. The values are those of the pair with the highest work of separation less the cost of its two cuts, which is the potential's less what the bare slabs gain in DFT.", "check_against_measurements": {"summary": "The works were compared with published values for 30 pairs. The 6 pairs of solid elements, whose values rest on estimated surface energies, were 0.27 J/m² off (root mean square), but the 24 of a metal on a carbide, nitride or boride, mostly measured as liquid drops and then raised by 28% (the median by which the solid metals' calculated surface energies exceed their liquids' measured surface tensions), were 1.3 J/m² too high on average, and their differences hardly beat predicting none (1.15 against 1.26 J/m²). The work functions of 41 faces, nearly all of elements, were 0.31 eV off, and 0.11 eV too low on average. Works between other compounds, and the distance, are unchecked. About a fifth of the library was added after this comparison: most of its magnets, ordered alloys and semimetals, every crystal of over 24 atoms, and those with Pr, Nd or a noble gas.", "properties": {"work of separation": {"bar": "missed, with an error in a change of 1.18 J/m², against a bar of 0.45 and 1.44 for predicting no change", "least_change_taken_as_resolved": "1.45 J/m²"}, "contact potential": {"bar": "missed, with an error in a change of 0.41 eV, against a bar of 0.30 and 0.82 for predicting no change", "least_change_taken_as_resolved": "0.45 eV"}}}, "warnings": ["Nothing tests how far the two crystals would react in time, or whether this interface could be grown. Other faces, endings or oxygen contents can give very different values."], "caution": "Some of these results are doubtful; see the notes after them.", "substrate": {"formula": "CoSi", "space_group": "P2_13", "lattice_lengths_A": [4.376, 4.376, 4.376], "face": "(110)", "cells_in_the_ending": 1, "outer_planes_before_relaxing": "Si, CoSi at 0.6 Å, Co₂ at 1.4 Å, CoSi at 2.1 Å", "on_the_relaxed_bare_face": "each element's outermost atom lies at a depth of 0.0 Å for Si and 0.6 Å for Co", "bare_work_function_eV": 5.1}, "film": {"formula": "Ni3Se2", "space_group": "R32", "lattice_lengths_A": [5.96, 5.96, 7.173], "face": "(10-11)", "cells_in_the_ending": 1, "outer_planes_before_relaxing": "NiSe, Ni at 1.1 Å, NiSe at 2.1 Å", "on_the_relaxed_bare_face": "each element's outermost atom lies at a depth of 0.0 Å for Se and 0.3 Å for Ni", "note": "The lattice lengths are the unstrained crystal's, and the bare levels the strained film's.", "bare_work_function_eV": 4.62}, "fit": "3 cells of Ni₃Se₂(10-11) on 2 of CoSi(110), with [1-10-1] along [001], in 54.2 Å² and 109 atoms; the film is strained by +4.5% and −1.6% in the plane and −1.1% along its normal", "values": {"work_of_separation_J_per_m2": 1.85, "shortest_distance_across_A": 2.26, "contact_potential_eV": -0.48}, "standard_errors": {}, "definitions": {"work_of_separation_J_per_m2": "The energy to part the interface into two relaxed slabs, with the film still strained.", "shortest_distance_across_A": "The shortest distance between an atom of the substrate and one of the film.", "contact_potential_eV": "The film's work function less the substrate's, on the bare faces that join."}, "search": ["the learned potential PET-MAD, with D3's dispersion, relaxed 32 placings, and has a work of separation of 2.12 J/m² for this one", "CoSi ends, before relaxing and in one cell of its face, in Si, CoSi at 0.6 Å, Co₂ at 1.4 Å, CoSi at 2.1 Å", "Ni₃Se₂ ends, before relaxing and in one cell of its face, in NiSe, Ni at 1.1 Å, NiSe at 2.1 Å", "Ni₃Se₂ is chiral, and the search may have laid it in either hand"], "other_endings": [], "bonding": "shortest distance across 2.26 Å (Ni–Si, the film's atom first); contacts within 1.17 times their covalent radii and 0.7 Å of both atoms' shortest: Ni–Si 12.9 per nm² at 2.26–2.35 Å, Se–Co 3.7 per nm² at 2.33–2.53 Å, Se–Si 1.8 per nm² at 2.34 Å, Ni–Co 9.2 per nm² at 2.54–2.78 Å", "structure": {"cell_A": [[4.376, 0.0, 0.0], [0.0, 12.377, 0.0], [0.0, 0.0, 38.4]], "symbols": "Si Co Si Co Co Co Si Si Si Co Si Co Co Co Si Si Si Co Si Co Co Co Si Si Si Co Si Co Co Co Si Si Si Co Si Co Co Co Si Si Si Co Si Co Co Co Si Si Si Co Si Co Co Co Si Si Si Co Si Co Co Co Si Si Se Ni Ni Ni Se Se Ni Ni Ni Se Se Ni Ni Ni Se Se Ni Ni Ni Se Se Ni Ni Ni Se Se Ni Ni Ni Se Se Ni Ni Ni Se Se Ni Ni Ni Se Se Ni Ni Ni Se", "substrate_atoms": 64, "positions_from_the_learned_potential_A": [[2.65, 12.25, 7.34], [0.48, 5.53, 7.91], [1.74, 3.65, 7.9], [3.89, 3.16, 8.56], [1.75, 1.53, 8.73], [2.65, 5.31, 9.48], [3.97, 1.01, 9.23], [0.41, 4.65, 9.99], [2.6, 3.07, 10.35], [0.47, 2.43, 10.95], [1.78, 0.59, 10.92], [3.91, 0.0, 11.6], [1.73, 4.64, 11.84], [2.65, 2.2, 12.48], [3.97, 4.06, 12.47], [0.41, 1.55, 13.05], [2.6, 0.0, 13.43], [0.46, 5.53, 14.01], [1.78, 3.67, 14.02], [3.91, 3.09, 14.66], [1.72, 1.55, 14.9], [2.64, 5.3, 15.54], [3.96, 0.96, 15.55], [0.41, 4.66, 16.14], [2.59, 3.11, 16.51], [0.47, 2.43, 17.05], [1.79, 0.55, 17.16], [3.93, 12.37, 17.7], [1.7, 4.63, 17.95], [2.7, 2.17, 18.57], [3.93, 4.07, 18.59], [0.43, 1.53, 19.09], [2.65, 6.06, 7.34], [0.48, 11.71, 7.91], [1.74, 9.84, 7.9], [3.89, 9.35, 8.56], [1.75, 7.71, 8.73], [2.65, 11.5, 9.48], [3.97, 7.2, 9.23], [0.41, 10.84, 9.99], [2.6, 9.26, 10.35], [0.47, 8.62, 10.95], [1.78, 6.78, 10.92], [3.91, 6.19, 11.6], [1.73, 10.83, 11.84], [2.65, 8.39, 12.48], [3.97, 10.25, 12.47], [0.41, 7.74, 13.05], [2.6, 6.19, 13.43], [0.47, 11.72, 14.01], [1.78, 9.86, 14.02], [3.91, 9.28, 14.66], [1.72, 7.73, 14.89], [2.64, 11.48, 15.54], [3.96, 7.15, 15.55], [0.41, 10.84, 16.13], [2.59, 9.28, 16.5], [0.45, 8.64, 17.05], [1.78, 6.76, 17.17], [3.91, 6.19, 17.69], [1.71, 10.8, 17.96], [2.63, 8.41, 18.55], [3.93, 10.32, 18.58], [0.36, 7.73, 19.16], [3.85, 8.34, 31.06], [0.44, 6.29, 30.75], [1.66, 8.29, 29.95], [3.83, 5.06, 28.86], [1.71, 6.2, 28.83], [3.79, 8.12, 26.82], [0.55, 6.09, 26.81], [1.63, 8.16, 25.79], [3.86, 5.09, 24.78], [1.68, 6.11, 24.7], [3.81, 8.11, 22.65], [0.6, 6.09, 22.6], [1.57, 7.98, 21.06], [3.81, 9.31, 20.61], [2.36, 5.81, 20.76], [3.85, 4.21, 31.06], [0.44, 2.17, 30.75], [1.66, 4.17, 29.95], [3.83, 0.93, 28.86], [1.71, 2.07, 28.83], [3.79, 3.99, 26.82], [0.55, 1.96, 26.81], [1.63, 4.03, 25.79], [3.82, 0.92, 24.76], [1.66, 1.95, 24.72], [3.83, 3.97, 22.8], [0.46, 1.92, 22.73], [1.62, 4.0, 21.87], [0.24, 5.59, 20.09], [1.98, 1.98, 20.82], [3.85, 0.09, 31.06], [0.44, 10.42, 30.75], [1.66, 0.04, 29.95], [3.83, 9.19, 28.86], [1.71, 10.32, 28.83], [3.79, 12.24, 26.82], [0.55, 10.21, 26.81], [1.63, 12.28, 25.79], [3.84, 9.17, 24.75], [1.67, 10.21, 24.69], [3.73, 12.17, 22.67], [0.53, 10.15, 22.67], [1.45, 12.25, 21.65], [3.5, 0.17, 20.23], [1.68, 10.32, 20.43]], "relaxed_positions_A": [[2.65, 12.25, 7.34], [0.48, 5.53, 7.91], [1.74, 3.65, 7.9], [3.89, 3.16, 8.56], [1.75, 1.53, 8.73], [2.65, 5.31, 9.48], [3.97, 1.01, 9.23], [0.41, 4.65, 9.99], [2.6, 3.07, 10.35], [0.47, 2.43, 10.95], [1.78, 0.59, 10.92], [3.91, 0.0, 11.6], [1.73, 4.64, 11.84], [2.65, 2.2, 12.48], [3.97, 4.06, 12.47], [0.41, 1.55, 13.05], [2.6, 0.0, 13.43], [0.46, 5.54, 14.02], [1.77, 3.67, 14.03], [3.91, 3.09, 14.68], [1.72, 1.54, 14.92], [2.64, 5.29, 15.56], [3.96, 0.97, 15.58], [0.4, 4.65, 16.15], [2.57, 3.09, 16.52], [0.46, 2.42, 17.14], [1.78, 0.56, 17.2], [3.89, 12.35, 17.75], [1.68, 4.62, 17.97], [2.69, 2.25, 18.61], [3.93, 4.09, 18.64], [0.27, 1.44, 19.24], [2.65, 6.06, 7.34], [0.48, 11.71, 7.91], [1.74, 9.84, 7.9], [3.89, 9.35, 8.56], [1.75, 7.71, 8.73], [2.65, 11.5, 9.48], [3.97, 7.2, 9.23], [0.41, 10.84, 9.99], [2.6, 9.26, 10.35], [0.47, 8.62, 10.95], [1.78, 6.78, 10.92], [3.91, 6.19, 11.6], [1.73, 10.83, 11.84], [2.65, 8.39, 12.48], [3.97, 10.25, 12.47], [0.41, 7.74, 13.05], [2.6, 6.19, 13.43], [0.46, 11.73, 14.02], [1.77, 9.86, 14.03], [3.91, 9.28, 14.67], [1.71, 7.73, 14.92], [2.63, 11.48, 15.57], [3.95, 7.15, 15.57], [0.39, 10.84, 16.13], [2.57, 9.27, 16.52], [0.44, 8.62, 17.1], [1.78, 6.74, 17.18], [3.9, 6.19, 17.75], [1.68, 10.79, 17.98], [2.58, 8.41, 18.61], [3.91, 10.26, 18.57], [0.33, 7.74, 19.2], [4.05, 8.44, 31.14], [0.64, 6.39, 30.83], [1.86, 8.39, 30.03], [4.03, 5.16, 28.94], [1.91, 6.29, 28.91], [3.99, 8.22, 26.9], [0.75, 6.19, 26.89], [1.83, 8.26, 25.87], [4.03, 5.16, 24.85], [1.84, 6.2, 24.78], [4.02, 8.2, 22.74], [0.69, 6.13, 22.68], [1.54, 8.07, 21.08], [3.76, 9.26, 20.69], [2.42, 5.93, 20.95], [4.05, 4.31, 31.14], [0.64, 2.26, 30.83], [1.86, 4.26, 30.03], [4.03, 1.03, 28.94], [1.91, 2.17, 28.91], [3.99, 4.09, 26.9], [0.75, 2.06, 26.89], [1.83, 4.13, 25.87], [4.03, 1.01, 24.86], [1.87, 2.05, 24.81], [3.92, 4.01, 22.86], [0.63, 1.99, 22.84], [1.68, 4.04, 21.92], [0.31, 5.63, 20.17], [1.9, 2.08, 20.8], [4.05, 0.18, 31.14], [0.64, 10.52, 30.83], [1.86, 0.14, 30.03], [4.03, 9.28, 28.94], [1.91, 10.42, 28.91], [3.99, 12.34, 26.9], [0.75, 10.31, 26.89], [1.83, 12.38, 25.87], [4.05, 9.27, 24.82], [1.85, 10.3, 24.74], [3.94, 12.31, 22.73], [0.69, 10.26, 22.65], [1.77, 12.37, 21.77], [4.1, -0.57, 20.3], [1.82, 10.47, 20.49]], "largest_force_eV_per_A": 0.063}, "notes_on_the_results": {"warnings": ["The joined cell has rearranged, moving an atom of Ni in Ni₃Se₂ by 1.6 Å, and another search could end elsewhere."]}, "run_times": ["structure search with the learned potential PET-MAD and D3 (109 atoms): 251 s on 16 vCPUs (AMD EPYC).", "r²SCAN+rVV10 relaxation of a slab in our DFT code, 3 runs (45 to 109 atoms): 55 to 1,156 s each on 16 vCPUs (AMD EPYC, Intel Xeon).", "r²SCAN+rVV10 single point of a slab in our DFT code, 3 runs (45 to 109 atoms): 115 to 498 s each on 16 vCPUs (Intel Xeon)."]}